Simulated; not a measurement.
{"stack_from_the_bottom_up": "Al(111) | about 3 O atoms per nm² | Al(111)", "subject": "The electrical resistance and the adhesion of a join that holds foreign atoms, such as an etch, a precursor or the air leaves, as at the floor of a via in a chip's wiring.", "series": ["Conductors on both sides of about 3 O atoms per nm² (what changes is the conductor)", "O between two crystals of Al(111) (what changes is its amount)"], "method": {"structure": "Plane-wave PAW r²SCAN in our DFT code, at 0 K, with a smooth cutoff centred on 540 eV and no spin–orbit coupling. The slab has 92 atoms and 62 Å², with vacuum beyond it and a dipole correction. Its crystals share one plane lattice, at which each bulk was relaxed along the normal. Each lead's outer planes keep that bulk's spacing, and the upper ones move as one block. The rest was relaxed with 12 k-points in the plane and 0.2 eV of Gaussian smearing, without spin.", "search": "The learned potentials PET-MAD-XS and PET-MAD proposed forms, in 720 relaxations and short anneals. Those varied each crystal's translation and twin, the foreign atoms' places, and the number of each lead's atoms at its face (by whole formula units), which come from or go to its bulk. 4 of 4 independent searches ended within 0.01 J/m² of PET-MAD's lowest. r²SCAN relaxed 14 forms, and the lowest that kept both leads' crystals whole is given. The faces, their orientation and the repeat were chosen, and the foreign atoms were kept at the join and from forming a gas's molecules, so their loss wasn't tried.", "resistance": "Landauer transmission at zero bias between two semi-infinite perfect crystals, from plane-wave PAW DFT in our DFT code, in r²SCAN, PBEsol and LAK (the meta-GGA of Lebeda, Aschebrock and Kümmel), all on one structure. The junction's potential comes from a slab of 182 atoms, with about 15 Å or more of each crystal, k-points that span 38 Å or more, a Gaussian smearing of 0.1 eV and no search for lower electronic states. Each crystal's potential comes from a bulk run of its own. The plane waves fade out smoothly around 540 eV in r²SCAN, 510 eV in PBEsol and 570 eV in LAK. The conductance per area, G, is averaged over the electrons' energies at 300 K, with the atoms at rest, and is summed over 100 inequivalent k-points in r²SCAN, on a fixed mesh of 14×14. With G₁ and G₂ the perfect crystals' ballistic conductances, the specific resistance is 1/G − (1/G₁ + 1/G₂)/2, a formula that takes the arriving electrons' directions to be randomised. 1 fΩ m² is 10⁻¹⁵ Ω m².", "adhesion": "The work of separation is the least that was found for a cut at the join, with the foreign atoms free to take any place on either face, so a fast crack may need more. The leads' atoms only relax after each such move, though that can rebuild a face. None comes from or goes to the bulk on parting, so the faces keep any vacancies of the join. The potentials relaxed 694 partings, and r²SCAN their best 6. Those came from two independent searches, whose works agreed within 0.01 J/m². They tried other places for the foreign atoms only in cuts that ran among them or within about a plane of the nearest, though then from any depth, and only relaxed the other cuts. Each half keeps the stack's plane lattice, and was shaken and relaxed by r²SCAN, with no other search for reconstructions. The energies are single points with 28 k-points and 0.15 eV of smearing, extrapolated to none, each with a search for lower electronic states, which tries other magnetic orders in r²SCAN only. PBEsol and RPBE use r²SCAN's structures, scaled evenly to their own mean volume of the two leads."}, "checks_and_errors": {"resistance": "This method missed its lab check. On sharp joins of 27 pairs of elemental metals, the main method differed from the resistances measured in cold, mostly sputtered multilayers by a factor of 1.8 on average, with 16 too high, and several off by over threefold. A magnet counted by a quarter of the sum of its two spins' resistances. Without the 4 pairs that mix most in those samples the mean factor was 1.6. Where two pairs' measurements differ by over 75%, it ordered them rightly 83% of the time. Through a layer of h-BN it was many orders of magnitude under the one measurement, whose transferred sheet may not have been in clean contact. We found no usable measurement for a conducting liner, a residue or a compound's join. As a second code, SIESTA with TBtrans repeated 88 of our smaller junctions in PBEsol, on the same structures and by the same formula. Of those, 53 had a liner or residue, and 81 were drawn at random. It gave no result on 2 more. It hadn't finished 2 more. Our DFT code's whole resistance differed from SIESTA's by a median 1.9%, and by at most 17%.", "adhesion": "Works of adhesion missed our lab check, on 12 similar pairs, nearly all with Cu. Clean cells at 0 K differed from the measurements, most of which were made hot, by 99% of their size on average (10 too high).", "our_tests_of_these_stacks": "In 12 stacks, longer leads with refined k-points moved the resistance by under 4%, but by 9% through graphene. In eight, denser k-points moved the work by under 1%. The structure is far less sure. Nearly tied forms have differed twofold in resistance. In ten such joins a repeat of 1.6 to 2 times the area, with nearly the same amount, changed the resistance by a median 11% and by up to 33%. It changed the work by a median 11% and by up to 43%, except that the weakest join's doubled. Those changes include any misses of the searches. In 12 drawn at random, a search of twice the effort from another seed ended over 0.01 J/m² lower twice and higher twice, by up to 0.09 J/m² (about 4% of a typical work). ", "limits": "A join with foreign atoms is in the lowest form that was found with the conductors' faces free to rearrange, and not as a process would leave it. Leads of one conductor are aligned or twinned, so their clean join has no ordinary grain boundary and little or no resistance, whereas two conductors' has its own. The repeat is too small for wide islands. Semilocal functionals can make an oxide or a halide conduct too well."}, "layers_in_r²SCAN": {"lower Al": {"crystal": "fcc", "surface_cells": 9, "principal_strains_in_the_plane_percent": [0.0, 0.0], "strain_along_the_normal_percent": 0.0}, "O": {"atoms": {"O": 2}, "atoms_per_nm2": 3.2, "range_of_their_heights_A": 2.21}, "upper Al": {"crystal": "fcc", "surface_cells": 9, "principal_strains_in_the_plane_percent": [0.0, 0.0], "strain_along_the_normal_percent": 0.0, "least_angle_between_its_closest_rows_and_those_of_the_crystal_below_deg": 0, "orientation": "the lower lead's"}, "the_conductor's_atoms_at_the_join_beyond_two_perfect_faces": 0}, "resistance": {"by_method": {"r²SCAN": {"specific_resistance_fOhm_m2": 0.244, "conductance_per_fOhm_m2": 1.044, "perfect_crystal's_ballistic_conductance_per_fOhm_m2": 1.4, "percent_of_channels_reflected": 25.5, "change_in_the_resistance_on_every_other_k_point_percent": 0.1}, "PBEsol": {"specific_resistance_fOhm_m2": 0.226, "conductance_per_fOhm_m2": 1.107, "perfect_crystal's_ballistic_conductance_per_fOhm_m2": 1.48, "percent_of_channels_reflected": 25.0, "change_in_the_resistance_on_every_other_k_point_percent": -2.2}, "LAK": {"specific_resistance_fOhm_m2": 0.252, "conductance_per_fOhm_m2": 1.021, "perfect_crystal's_ballistic_conductance_per_fOhm_m2": 1.37, "percent_of_channels_reflected": 25.7, "change_in_the_resistance_on_every_other_k_point_percent": 2.9}}, "range_across_methods_as_percent_of_their_mean": 10.7, "what_it_adds_to_a_via_of_10_by_10_nm_in_r²SCAN_ohm": 2.44}, "adhesion": {"the weakest cut": {"work_of_separation_J_m2": {"r²SCAN": 1.43, "PBEsol": 1.57, "RPBE": 1.09}, "O_atoms_on_each_half": {"lower": 0, "upper": 2}, "outer_layers_of_each_relaxed_half_ending_at_its_face": {"lower": "9 Al / 9 Al", "upper": "9 Al / 9 Al / 2 O"}, "work_functions_of_the_parted_faces_in_r²SCAN_eV": {"lower half": 4.11, "upper half": 4.07}}}, "other_low_forms": [{"r²SCAN_energy_over_the_given_form_J_m2": 0.027, "r²SCAN_specific_resistance_fOhm_m2": 0.221}, {"r²SCAN_energy_over_the_given_form_J_m2": 0.03, "r²SCAN_specific_resistance_fOhm_m2": 0.248}], "with_copper_for_comparison": {"Cu(111) | about 3 O atoms per nm² | Cu(111)": {"specific_resistance_fOhm_m2": {"r²SCAN": 0.345, "PBEsol": 0.337, "LAK": 0.352}, "work_of_separation_J_m2": {"r²SCAN": 2.54, "PBEsol": 2.65, "RPBE": 1.66}}}, "bonds_and_charges_in_r²SCAN": {"O": {"its_atoms": {"O": {"atoms": 2}}, "their_neighbours": {"O-O": {"shortest_A": 2.69}, "O-Al": {"shortest_A": 1.84, "within_2.24_A": {"for_each_atom": 4.0, "mean_A": 1.87}}}, "the_leads'_atoms_within_its_range_of_heights": {"Al": {"atoms": 9}}, "the_leads'_atoms_that_it_touches_beyond_that_range": {"Al": {"atoms": 4}}}, "the leads' deeper relaxed planes": {"lower Al": {"Al": {"atoms": 18}}, "upper Al": {"Al": {"atoms": 17}}}}, "notes": ["From the bottom up, the repeat's layers of atoms around the O are 9 Al / 9 Al / 1 O / 9 Al + 1 O / 9 Al / 9 Al, with 2.3, 0.7, 1.7, 2.3 and 2.3 Å between their mean heights. The plane there that the fewest bonds between the leads' atoms cross has 94% as many as in the lower crystal, counting a bond as fading from 2.91 to 3.25 Å."], "structure": {"about": "The relaxed slab. Its first 18 atoms and its next 18 are perfect crystal, which the lower and the upper lead continue.", "cell_A": [[8.4739, 0.0, 0.0], [-4.237, 7.3386, 0.0], [0.0, 0.0, 35.0]], "atoms_A": [["Al", 2.825, 3.262, 8.806], ["Al", 1.412, 5.708, 8.806], ["Al", 4.237, 0.815, 8.806], ["Al", 5.649, 3.262, 8.806], ["Al", 4.237, 5.708, 8.806], ["Al", 7.062, 0.815, 8.806], ["Al", 0.0, 3.262, 8.806], ["Al", -1.412, 5.708, 8.806], ["Al", 1.412, 0.815, 8.806], ["Al", 1.412, 4.077, 6.5], ["Al", 0.0, 6.523, 6.5], ["Al", 2.825, 1.631, 6.5], ["Al", 4.237, 4.077, 6.5], ["Al", 2.825, 6.523, 6.5], ["Al", 5.649, 1.631, 6.5], ["Al", -1.412, 4.077, 6.5], ["Al", -2.825, 6.523, 6.5], ["Al", 0.0, 1.631, 6.5], ["Al", -2.799, 4.921, 25.1], ["Al", 0.026, 0.028, 25.1], ["Al", -1.386, 2.474, 25.1], ["Al", 0.026, 4.921, 25.1], ["Al", 2.851, 0.028, 25.1], ["Al", 1.438, 2.474, 25.1], ["Al", 2.851, 4.921, 25.1], ["Al", 5.675, 0.028, 25.1], ["Al", 4.263, 2.474, 25.1], ["Al", -1.386, 4.105, 27.406], ["Al", -2.799, 6.551, 27.406], ["Al", 0.026, 1.659, 27.406], ["Al", 1.438, 4.105, 27.406], ["Al", 0.026, 6.551, 27.406], ["Al", 2.851, 1.659, 27.406], ["Al", 4.263, 4.105, 27.406], ["Al", 2.851, 6.551, 27.406], ["Al", 5.675, 1.659, 27.406], ["Al", 7.039, 0.8, 15.743], ["Al", 5.641, 3.27, 15.747], ["Al", 4.242, 5.696, 15.741], ["Al", 1.426, 0.696, 15.71], ["Al", -0.089, 3.33, 15.716], ["Al", -1.411, 5.709, 15.755], ["Al", 4.249, 0.809, 15.757], ["Al", 2.897, 3.305, 15.725], ["Al", 1.417, 5.713, 15.76], ["Al", 5.651, 1.637, 13.424], ["Al", 4.244, 4.082, 13.402], ["Al", 2.829, 6.528, 13.424], ["Al", -0.011, 1.626, 13.435], ["Al", -1.419, 4.08, 13.413], ["Al", -2.825, 6.511, 13.409], ["Al", 2.836, 1.635, 13.431], ["Al", 1.417, 4.091, 13.433], ["Al", 0.005, 6.531, 13.426], ["Al", 4.234, 2.453, 11.107], ["Al", 2.825, 4.896, 11.109], ["Al", 5.65, 0.008, 11.105], ["Al", -1.409, 2.455, 11.115], ["Al", -2.823, 4.896, 11.098], ["Al", 0.001, 0.011, 11.117], ["Al", 1.411, 2.453, 11.117], ["Al", 0.002, 4.891, 11.111], ["Al", 2.823, 0.007, 11.114], ["Al", 5.665, 0.01, 18.097], ["Al", 4.291, 2.471, 18.115], ["Al", 2.865, 4.928, 18.116], ["Al", 4.263, 7.234, 18.057], ["Al", 6.977, 2.527, 18.066], ["Al", -2.81, 4.908, 18.121], ["Al", -1.36, 7.318, 18.12], ["Al", 1.615, 2.563, 18.271], ["Al", 0.004, 4.95, 18.111], ["Al", 2.843, 6.538, 20.464], ["Al", 5.668, 1.651, 20.468], ["Al", 4.263, 4.103, 20.485], ["Al", -2.802, 6.529, 20.473], ["Al", 0.019, 1.648, 20.554], ["Al", -1.4, 4.104, 20.474], ["Al", 0.028, 6.545, 20.462], ["Al", 2.877, 1.64, 20.509], ["Al", 1.443, 4.129, 20.509], ["Al", 4.259, 5.725, 22.798], ["Al", 7.083, 0.829, 22.809], ["Al", 5.672, 3.283, 22.797], ["Al", -1.379, 5.73, 22.791], ["Al", 1.438, 0.831, 22.808], ["Al", 0.021, 3.29, 22.811], ["Al", 1.429, 5.736, 22.801], ["Al", 4.268, 0.829, 22.797], ["Al", 2.858, 3.287, 22.807], ["O", 1.383, 2.422, 16.436], ["O", 0.053, 1.666, 18.646]]}, "run_times": ["r²SCAN relaxation of a bulk crystal, in our DFT code (1 atoms): 6 s on 16 vCPUs (Intel Xeon).", "r²SCAN relaxation of the bulk crystals on their common plane lattice, in our DFT code (1 atoms): 12 s on 16 vCPUs (Intel Xeon).", "search for the stack's forms with the learned potentials PET-MAD-XS and PET-MAD, 4 runs (92 atoms): 727 to 1,040 s each on 16 vCPUs (AMD EPYC, Intel Xeon).", "r²SCAN relaxation of the stack, in our DFT code, 14 runs (89 to 92 atoms): 49 to 200 s each on 16 vCPUs (AMD EPYC, AMD EPYC 9755, AMD EPYC 9R45, Intel Xeon, Intel Xeon 6975P-C, Intel Xeon Platinum 8488C).", "r²SCAN single point of a strained bulk crystal, in our DFT code (1 atoms): 7 s on 16 vCPUs (Intel Xeon 6975P-C).", "r²SCAN single point, in our DFT code, 5 runs (45 to 92 atoms): 212 to 544 s each on 16 vCPUs (AMD EPYC 9R45, Intel Xeon, Intel Xeon 6975P-C).", "search for the weakest cut with the learned potentials PET-MAD-XS and PET-MAD, 2 runs (92 atoms): 111 to 130 s each on 16 vCPUs (AMD EPYC).", "r²SCAN relaxation of one of the parted halves, in our DFT code, 12 runs (38 to 54 atoms): 23 to 154 s each on 16 vCPUs (AMD EPYC, AMD EPYC 9755, Intel Xeon, Intel Xeon 6975P-C, Intel Xeon Platinum 8259CL, Intel Xeon Platinum 8488C).", "PBEsol relaxation of a bulk crystal, in our DFT code (1 atoms): 3 s on 16 vCPUs (AMD EPYC).", "PBEsol single point, in our DFT code, 3 runs (45 to 92 atoms): 78 to 249 s each on 16 vCPUs (AMD EPYC, AMD EPYC 9755, Intel Xeon 6975P-C).", "RPBE relaxation of a bulk crystal, in our DFT code (1 atoms): 3 s on 16 vCPUs (AMD EPYC).", "RPBE single point, in our DFT code, 3 runs (45 to 92 atoms): 123 to 225 s each on 16 vCPUs (Intel Xeon, Intel Xeon 6975P-C).", "r²SCAN transmission in our DFT code, 3 runs (182 atoms): 60 to 62 s each on one H100.", "PBEsol transmission in our DFT code (182 atoms): 51 s on one H100.", "LAK transmission in our DFT code (182 atoms): 67 s on one H100."]}